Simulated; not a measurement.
{"formula": "Mg3Ag4In2Ga2", "space_group": "P-3m1", "property": "relaxed structure and formation energy", "method": {"name": "r²SCAN", "program": "dft", "known_error": "On alloys and other crystals with few anions or none in our tests, it missed measured formation enthalpies by 0.05 eV per atom and volumes by 1.5% on average. Its competing phases and elements may have used any of our builds. Put on one zero, their energies agreed within 0.13 meV per atom in nine of ten, but about one magnetic run in fifty ended in another state."}, "notes": ["A learned potential took the relaxation's first steps, and DFT finished it. No distortion of lower symmetry was looked for, except any that an order of spins or orbitals brings, so the crystal may be unstable against one.", "The hull is built from a list of measured and predicted phases of these elements, in the same method. Most of those were relaxed by a learned potential and then loosely by DFT, which in a few left the potential's cell as it was.", "In our tests the cohesive energies of 22 transition metals missed by 0.4 eV per atom on average, and a compound carries its elements' errors in proportion.", "The states at the Fermi level are averaged over about 0.1 eV.", "A label such as Mg1 counts that element's sites, in the structure's order.", "Our list of phases has no other structure of this formula, so none was compared."], "values": {"formation_energy_eV_per_atom": -0.094, "energy_above_hull_meV_per_atom": 62, "cohesive_energy_eV_per_atom": 2.56, "band_gap_eV": 0.0, "states_at_fermi_level_per_eV_per_atom": 0.33, "unenhanced_sommerfeld_coefficient_mJ_per_K2_per_mol_of_atoms": 0.78, "density_g_per_cm3": 6.56, "volume_Å3_per_atom": 20.11, "magnetic_order": "none", "dimensions_of_bonding": 3, "is_polar": false, "nearest_neighbours_Å": {"Ag–Ga": 2.64, "Ag–In": 2.79, "Mg–Ag": 2.87}, "neighbours": {"Mg1": "6 Ag at 2.94 Å, 6 Ga at 3.08 Å and 2 Mg at 3.11 Å", "Mg2": "6 Ag (3 at 2.87 and 3 at 3.18 Å), 3 Ga at 3.03 Å, 1 Mg at 3.11 Å and 3 In at 3.36 Å", "Ag1": "4 Ga (3 at 2.64 and 1 at 2.93 Å) and 6 Mg (3 at 2.94 and 3 at 3.18 Å)", "Ag2": "1 Ga at 2.65 Å, 4 In (3 at 2.79 and 1 at 2.87 Å) and 3 Mg at 2.87 Å", "In": "4 Ag (3 at 2.79 and 1 at 2.87 Å), 3 In at 3.26 Å and 3 Mg at 3.36 Å", "Ga": "5 Ag (3 at 2.64, 1 at 2.65 and 1 at 2.93 Å) and 6 Mg (3 at 3.03 and 3 at 3.08 Å)"}, "shortest_distances_of_other_pairs_Å": {"Ag–Ag": 3.73}, "lowest_mixture_of_other_formulas": [{"formula": "MgAg2In", "space_group": "Fm-3m", "share_of_atoms": 0.727, "formation_energy_eV_per_atom": -0.159, "structure_is_from": "the Materials Project"}, {"formula": "MgGa2", "space_group": "P6_3/mmc", "share_of_atoms": 0.273, "formation_energy_eV_per_atom": -0.149, "structure_is_from": "the Materials Project"}], "energy_above_that_mixture_meV_per_atom": 62}, "structure": {"cell": {"a": 4.551, "c": 12.336}, "sites": [["Mg", "1a", 0, 0, 0], ["Mg", "2c", 0, 0, 0.2522], ["Ag", "2d", "1/3", "2/3", 0.1071], ["Ag", "2d", "1/3", "2/3", 0.655], ["In", "2d", "1/3", "2/3", 0.422], ["Ga", "2d", "1/3", "2/3", 0.8695]], "relaxed_in": "r²SCAN", "before_relaxation": {"source": "a calculated one from the Alexandria database", "space_group": "P-3m1", "cell": {"a": 4.558, "c": 12.746}, "sites": [["Mg", "1a", 0, 0, 0], ["Mg", "2c", 0, 0, 0.2497], ["Ag", "2d", "1/3", "2/3", 0.1041], ["Ag", "2d", "1/3", "2/3", 0.6571], ["In", "2d", "1/3", "2/3", 0.4246], ["Ga", "2d", "1/3", "2/3", 0.8673]]}}, "notes_on_the_results": {"notes": ["The formation energy is relative to hcp Mg, fcc Ag, tetragonal In and α-Ga.", "No lower state came from starting with parallel spins."]}, "run_times": {"relaxation_and_ground_state": ["The learned potential PET-MAD, first guess at the structure, which DFT may not use (11 atoms): 16 s on 4 vCPUs (AMD EPYC).", "r²SCAN single point, 5 runs (11 atoms): from 9 s (192 k-points, light settings) to 19 s (484 k-points) on 4 vCPUs (AMD EPYC), summing to 67 s.", "r²SCAN relaxation, 2 runs (11 atoms): 9 s (192 k-points, 4 steps) and 19 s (484 k-points, 7 steps) on 16 vCPUs (AMD EPYC).", "r²SCAN single point with band energies (11 atoms, 243 k-points, bands at 139 k-points): 12 s on 16 vCPUs (AMD EPYC).", "Together these used 16 vCPU-minutes."]}}